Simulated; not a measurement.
{"formula": "CsTcH2F8", "space_group": "P-1", "property": "refractive index and optical absorption", "method": {"name": "r²SCAN by independent particles, moved to HSE06's gap, without excitons, local fields, phonons or spin–orbit coupling", "program": "dft", "known_error": "We have no test on magnets, and in our tests on 54 other crystals with direct gaps over 1.2 eV, it missed the refractive index measured below the gap by 3% on average."}, "notes": ["The onsets share the error of HSE06's gap. In our one test on a magnet of a 4d or 5d metal HSE06's gap was about 2 eV wider than the measured one, and in 44 magnetic insulators of 3d metals it missed by 0.7 eV on average.", "Coordinates of k are in the reciprocal axes of the conventional cell.", "The remaining notes are on the crystal's structure and ground state.", "r²SCAN can choose the wrong magnetic order, or give one to a crystal that really has none."], "caution": "Some of these results are doubtful; see the notes after them.", "values": {"refractive_index_at_long_wavelengths": 1.53, "electronic_permittivity": 2.33, "refractive_index_at_589_nm": 1.55, "refractive_index_at_589_nm_by_polarisation": {"at 30° from b": 1.5, "at 30° from c": 1.57, "at 26° from a": 1.6}, "birefringence_at_long_wavelengths": 0.08, "birefringence_at_589_nm": 0.1, "abbe_number": null, "onset_of_direct_absorption_at_1_per_μm_eV": 2.36, "onset_above_band_gap_eV": 0.03, "onset_of_direct_absorption_at_10_per_μm_eV": 5.68, "direct_absorption_at_589_nm_per_μm": 0, "efficiency_of_an_ideal_solar_cell_0.5_μm_thick_by_direct_absorption_percent": 3.4}, "structure": {"cell": {"a": 5.6, "b": 5.123, "c": 7.974, "alpha": 87.57, "beta": 117.34, "gamma": 112.22}, "sites": [["Cs", "1a", 0, 0, 0], ["Tc", "1g", 0, -0.5, 0.5], ["H", "2i", 0.4465, 0.3057, 0.8259], ["F", "2i", 0.1406, 0.4271, 0.3455], ["F", "2i", 0.3615, 0.7959, 0.6491], ["F", "2i", 0.1343, 0.2418, 0.6646], ["F", "2i", 0.3733, 0.6606, 1.0604]], "relaxed_in": "r²SCAN", "starting_structure": "a calculated one from the Alexandria database"}, "ground_state": {"method": "r²SCAN", "program": "dft", "energy_above_hull_meV_per_atom": 0, "magnetic_order": "ferromagnetic", "kind_of_order_is_decided_in_this_method": false}, "notes_on_the_results": {"notes": ["Every transition is moved up by 1.65 eV, which makes the least direct gap 2.35 eV, as in HSE06. The band gap in HSE06 is 2.33 eV, and without phonons nothing is absorbed between the two.", "The transition across r²SCAN's least direct gap, at the zone-boundary point k = (0, 0.5, −0.5), is forbidden or nearly so: its Kane energy 2|p|²/m is under 0.01 eV. No transition at that point up to 3.0 eV higher has a mean Kane energy of 1 eV.", "Some polarisation reaches 1 per μm at 2.35 eV, and each has done so by 4.88 eV. But they don't all reach it at once until 6.40 eV.", "Up to 9 eV, the mean ε₂, smoothed by 0.1 eV, has peaks of 2.1 at 5.8 eV, 2.4 at 6.8 eV, 2.9 at 7.2 eV and 0.32 at 8.1 eV.", "The mean index doesn't rise from 656 nm to 486, where it is 1.55 and 1.50, so it has no Abbe number.", "Sunlight (AM1.5G) offers 8.5 mA/cm² above the band gap of 2.33 eV, of which a film 500 nm thick on a mirror, with no reflection at its front, absorbs 1.9. With only the radiative loss of a perfect absorber with that gap, a film's efficiency would be 3.4%. That is as uncertain as the absorption near the edge.", "The shift exceeds the gap that it corrects, so the strength of the absorption near the edge is uncertain. Where that absorption is strong, the index is uncertain too, even at long wavelengths. In a magnet one shift for all transitions is crude, and those within an ion's own shell, which colour many such crystals, are missing.", "The remaining notes are on the crystal's structure and ground state.", "The magnetic order is undecided, since the lowest states are too close to rank with confidence.", "Without a U, the gap in r²SCAN of a compound with moments on an open d shell can be several times too narrow."]}, "run_times": {"this_property": ["HSE06 single point with band energies (12 atoms, 48 k-points, bands at 5 k-points, spin-polarised): 34 s on 16 vCPUs (Intel Xeon).", "r²SCAN single point with independent-particle optics (12 atoms, 224 k-points, 112-point k-mesh for the optics, 86 bands, k·p interpolation between the k-points, spin-polarised): 32 s on 16 vCPUs (Intel Xeon).", "r²SCAN single point with independent-particle optics (12 atoms, 224 k-points, 1 k-point for the optics, 22 empty bands, spin-polarised): 28 s on 16 vCPUs (AMD EPYC).", "Together these used 25 vCPU-minutes."]}}